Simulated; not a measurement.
{"formula": "C9H9NO2S", "space_group": "P-1", "property": "orbital make-up of the electronic states", "method": {"name": "r²SCAN+rVV10, with Löwdin's projections of the states", "program": "our DFT code", "known_error": "In our tests on 61 crystals, our DFT code and VASP agreed within 0.05 eV on a centre and 1 point on a share nine times in ten, but another choice of orbitals often changes a share by 10 to 60% of itself, and typically moves a centre by 0.1 eV, or by 0.3 for an early metal's d and 0.7 for a metal's p."}, "notes": ["Our DFT code projects the states on free atoms' orbitals, made orthogonal by Löwdin's method, and our own script averages over energy, so counts and shares are approximate.", "A shell's centre is the mean energy of the middle 80% of its filled states, over all its element's atoms, and its marks are the means around their 10% and 90% points. Its count includes its share of the bonds, so a formally empty shell has one too.", "What a shell has below the lowest energy that is counted, as in the 2s bands of N, O and F, is left out, so its count can be short.", "Energies are from the valence-band top, and states are counted down to −12 eV. A shell may have gaps between its marks, so its centre is a mean and needn't be a level. Weight in a distant band can pull a mark far out, and the centre too.", "The shares of the highest filled and the lowest empty state are means over any states that are degenerate with them. Those within 0.3 eV can differ, since a flatter band nearby can outweigh that state.", "The rest of the states lies in shells that aren't named, such as most elements' outer s, or in no orbital, as between the atoms.", "The remaining notes are on the crystal's structure and ground state.", "In a crystal of molecules, the gap in r²SCAN+rVV10 was typically 35 to 45% narrower than by G₀W₀ in our tests."], "values": {"filled_shells": {"C 2p": {"electrons_per_atom": 2.9, "centre_eV": -3.99, "lower_mark_eV": -8.2, "upper_mark_eV": -0.4}, "H 1s": {"electrons_per_atom": 0.7, "centre_eV": -4.83, "lower_mark_eV": -8.5, "upper_mark_eV": -2.0}, "O 2p": {"electrons_per_atom": 4.8, "centre_eV": -2.55, "lower_mark_eV": -6.1, "upper_mark_eV": -0.9}, "N 2p": {"electrons_per_atom": 3.5, "centre_eV": -2.13, "lower_mark_eV": -3.5, "upper_mark_eV": -1.5}, "S 3p": {"electrons_per_atom": 1.6, "centre_eV": -6.05, "lower_mark_eV": -8.9, "upper_mark_eV": -3.7}}, "shares_within_0.3_eV_of_the_valence_band_top_percent": {"C 2p": 91, "O 2p": 4, "H 1s": 3, "N 2p": 1, "the rest": 1}, "shares_within_0.3_eV_of_the_conduction_band_bottom_percent": {"C 2p": 82, "H 1s": 4, "S 3p": 3, "O 2p": 2, "the rest": 8}, "shares_of_the_highest_filled_state_percent": {"C 2p": 98, "O 2p": 1, "the rest": 1}, "shares_of_the_lowest_empty_state_percent": {"C 2p": 82, "H 1s": 4, "S 3p": 3, "O 2p": 2, "the rest": 8}}, "structure": {"cell": {"a": 5.435, "b": 8.09, "c": 10.355, "alpha": 79.96, "beta": 85.8, "gamma": 74.44}, "sites": [["C", "2i", 0.0216, 0.1238, 0.215], ["C", "2i", 0.0325, 0.8392, 0.1686], ["C", "2i", 0.1377, 0.9809, 0.1546], ["C", "2i", 0.1559, 0.6801, 0.1059], ["C", "2i", 0.1929, 0.1583, 0.7568], ["C", "2i", 0.1873, 0.7185, 0.4945], ["C", "2i", 0.2027, 0.8761, 0.7114], ["C", "2i", 0.3108, 0.0159, 0.6966], ["C", "2i", 0.3883, 0.6924, 0.0315], ["H", "2i", -0.0116, 0.7229, 0.5215], ["H", "2i", 0.0206, 0.6585, 0.0411], ["H", "2i", 0.1044, 0.2334, 0.2029], ["H", "2i", 0.2045, 0.838, 0.4317], ["H", "2i", 0.2026, 0.5635, 0.1809], ["H", "2i", 0.2739, 0.2689, 0.7454], ["H", "2i", 0.274, 0.6058, 0.4467], ["H", "2i", 0.311, 0.982, 0.096], ["H", "2i", 0.4866, 0.0116, 0.6394], ["O", "2i", 0.3161, 0.5385, 0.725], ["O", "2i", 0.3839, 0.3018, 0.3965], ["N", "2i", 0.4272, 0.2933, 0.0267], ["S", "2i", 0.3553, 0.6914, 0.6393]], "relaxed_in": "r²SCAN+rVV10", "starting_structure": "a measured one from the Crystallography Open Database"}, "ground_state": {"method": "r²SCAN+rVV10", "program": "our DFT code", "energy_above_hull_meV_per_atom": 246, "magnetic_order": "none"}, "notes_on_the_results": {"notes": ["The remaining notes are on the crystal's structure and ground state.", "Its volume ends 7% smaller than in the measured structure from which it began. The calculation leaves out thermal and zero-point expansion."]}, "run_times": {"this_property": ["Our DFT code, r²SCAN+rVV10 single point with density of states (44 atoms, 60 k-points, 528-point k-mesh for the density of states): 60 s on 16 vCPUs (AMD EPYC)."]}}